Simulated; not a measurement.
{"formula": "Ca2Rh5GaB2", "space_group": "P4/mbm", "property": "optical response and colour of a metal", "method": {"name": "r²SCAN", "program": "dft", "known_error": "In our tests on 21 metals, its reflectance near 633 nm missed the measured one by 4 percentage points in the median, but by 19 to 28 in copper, TiN and AuAl₂, and in an earlier test by 38 in VN."}, "notes": ["The spectrum is that of independent particles, without local fields or spin–orbit coupling. The free electrons' damping isn't calculated, but taken as 0.1 eV. The transitions between bands are smeared by 0.1 eV, and their lifetimes, which would smooth peaks and dips, are left out.", "A reflectance is a flat surface's at normal incidence, and the colour is that of its mirror reflection in daylight. They and ε are means over polarisations. The film is free-standing and has that mean ε, and the sunlight is AM1.5G. The sphere is far smaller than the wavelength, and a value for a range is a mean over photon energy.", "The lowest plasmon is taken as the first energy at which ε₁ rises through zero with an ε₂ under 2, or under 5 if that zero is sharp. The strongest peak of energy loss can lie far higher. Over 8 eV ε₁ often grazes zero, so the plasmon can be many eV wide, and another zero could have counted. Its energy hasn't been tested against measurement."], "values": {"unscreened_plasma_energy_of_free_electrons_eV": 3.66, "least_unscreened_plasma_energy_over_polarisations_eV": 3.36, "polarisation_of_plasmon_and_onset": "along c", "lowest_plasmon_eV": 13.17, "interband_onset_eV": null, "reflectance_percent": {"450 nm": 39, "550 nm": 48, "633 nm": 47, "650 nm": 47}, "permittivity_at_633_nm": {"ε1": 2.8, "ε2": 16}, "interband_ε2": {"0.5 eV": 72, "0.75 eV": 35, "1 eV": 26, "1.25 eV": 17, "1.5 eV": 14, "2 eV": 16, "3 eV": 11, "5 eV": 7.1}, "colour_CIELAB": {"L*": 74, "a*": -1, "b*": 8, "C*": 8}, "sunlight_absorbed_by_an_opaque_piece_percent": 47, "daylight_through_a_10_nm_film_percent": 31, "width_of_hyperbolic_range_eV": 0.0, "absorption_of_a_small_sphere_in_water_um2_per_um3": {"400 to 700 nm": 17, "700 to 1350 nm": 8.0}, "mean_interband_ε2_from_800_to_2500_nm": 30}, "structure": {"cell": {"a": 9.619, "c": 2.984}, "sites": [["Ca", "4g", 0.1765, 0.6765, 0], ["Rh", "2c", 0, 0.5, 0.5], ["Rh", "8j", 0.0687, 0.2194, 0.5], ["Ga", "2a", 0, 0, 0], ["B", "4g", 0.3764, 0.8764, 0]], "relaxed_in": "r²SCAN", "starting_structure": "a calculated one from the Alexandria database"}, "ground_state": {"method": "r²SCAN", "program": "dft", "energy_above_hull_meV_per_atom": 3, "magnetic_order": "none"}, "notes_on_the_results": {"notes": ["The free electrons' plasma energy is 3.66 eV (3.4 across c and 4.2 along c). The plasmon is given for light polarised along c, where the crystal conducts best. That polarisation's ε₁ first rises through zero at 1.65 eV, but with an ε₂ of 11 that is too damped to count as a plasmon. The lowest zero that is sharp, or has little loss, is the plasmon at 13.17 eV.", "Up to 8 eV, the mean ε₂ of the transitions between bands has a local peak of 8.7 at 5.9 eV. For light polarised along c, the ε₂ of the transitions between bands is already over 1 at 0.3 eV, the lowest energy that is looked at, so no onset is given. A clear window, in which it stays under 1 just above the plasmon, is looked for only where the plasmon lies under 5 eV.", "At 633 nm, depending on the polarisation, it reflects 50% across c and 42% along c, a contrast of 7 points by the unrounded values.", "Between 0.5 and 5 eV, a small sphere of it in water absorbs with its most prominent peak at 4.96 eV, where its cross-section for each volume is 54 μm² per μm³ and ε is 0.45 + 7.4i for the polarisation that absorbs most. The sphere's plasmon needs ε₁ near −3.5 and a small ε₂.", "From 6.16 eV to 6.81 eV, ε₁ is negative for one polarisation and positive for another, and that is the widest of several such stretches. But to count as hyperbolic it has to be larger in size than ε₂ in both, and no such range is 0.05 eV wide. Within that stretch it comes nearest at 6.35 eV, where ε is −1.0 + 8.8i across c and 0.81 + 7.0i along c."]}, "run_times": {"this_property": ["r²SCAN single point with independent-particle optics (20 atoms, 256 k-points, 282 bands, k·p interpolation between the k-points): 3.5 min on 4 vCPUs (AMD EPYC)."]}}